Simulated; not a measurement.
{"material": "amorphous Si₂₃Te₅₁Se₂₆", "nominal_atomic_percent": {"Se": 26.0, "Si": 23.0, "Te": 51.0}, "how_its_cells_were_made": "A learned potential (a NEP) cooled 6 melts of about 100 atoms (starting temperature 1200 K) at 0.7 K/ps, under 0.3 GPa, and another, PET-MAD, annealed them. VASP, in r²SCAN+rVV10 without spin, then relaxed each glass's atoms and volume at 0 K. The melts were cooled under a load, which was chosen to bring six trial glasses near their measured densities. So fast a quench leaves more disorder than a real glass has, and the composition may really crystallise or unmix.", "cells": 6, "density": {"method": "The volume that VASP's r²SCAN+rVV10 gave after the learned potential's quench.", "known_error": "It was about 4% under the measured density in 32 chalcogenide glasses and films.", "g_per_cm3": 4.48}, "thermal_conductivity": {"method": "Calculated by the harmonic theory of Allen and Feldman, in r²SCAN+rVV10 without spin, by our plane-wave PAW DFT code. That relaxed each cell's atoms again at its volume, to 0.003 eV/Å, and found its force constants by perturbation theory, at 300 eV and Γ. They were interpolated to 4×4×4 wavevectors, with the long-ranged forces of the Born charges. Those forces are left out in cells 3 and 5, where the filled and empty levels at that k-point, which may be a defect's, lie within 0.5 eV, and the levels there are smeared by 0.05 eV. A mode's diffusivity sums its couplings to the others by the heat flux, and we gave that sum's delta function a Gaussian's standard deviation of 0.35 meV, which is four spacings of the lower half of the modes. The modes have Bose–Einstein statistics, and the structure is frozen at every temperature. Anharmonicity, the long free paths of sound waves, any electrons' heat and a film's interfaces are left out.", "known_error": "It usually reads low, and it failed its check on changes. For about 35 chalcogenide glasses and films at room temperature, it gave a median of about 0.75 of the measured value, and 0.6 to 1.15 for eight in ten. Most bulk selenides read about 0.7, as did Ge₂Sb₂Te₅, the best-measured film, while one laboratory's films and two Te-rich glasses mostly read high. It followed the changes among bulk Ge–Ga–Se glasses, but among like tellurides it did worse than assuming none. Other temperatures are unchecked, and many such glasses soften or crystallise below 600 K.", "numerical_tests": "In tests on about ten chalcogenide cells, another k-point moved the value at 300 K by up to 4%, and the recommended 500 eV by about 1% at most. Leaving out the Born charges' forces lowered it by 2 to 6%. VASP's force constants, with our own sum, gave 7% more in one cell. Twice the atoms moved GeSe₂'s by −1 ± 3%.", "cautions": ["Some of these results are doubtful; see the notes after them."], "at_300_k_w_per_m_k": 0.115, "its_standard_error_over_the_cells": 0.002, "by_cell_at_300_k_w_per_m_k": {"1": 0.111, "2": 0.115, "3": 0.112, "4": 0.112, "5": 0.125, "6": 0.114}, "thermal_diffusivity_at_300_k_mm2_per_s": 0.102, "by_temperature_w_per_m_k": {"100 K": 0.105, "150 K": 0.11, "200 K": 0.112, "250 K": 0.114, "300 K": 0.115, "400 K": 0.116, "500 K": 0.116, "600 K": 0.117}, "notes_on_the_results": {"cautions": ["In cells 4 and 5, some interpolated modes away from Γ are imaginary, and are left out."]}}, "minimum_thermal_conductivity": {"method": "Cahill and Pohl's formula, for comparison, with the speeds of sound from Voigt's averages of VASP's r²SCAN+rVV10 elastic constants. For those a learned potential proposed how the ions follow a strain.", "known_error": "It reads high. For about 35 chalcogenides, the value at 300 K was a median 1.3 times the measured one, and 1.1 to 2.1 for eight in ten. Such cells' Young's moduli average about 14% under the measured ones, so the speeds are probably a little low.", "longitudinal_and_transverse_speeds_km_per_s": [2.19, 1.19], "at_300_k_w_per_m_k": 0.24, "at_high_temperature_w_per_m_k": 0.24}, "thermodynamics": {"method": "Our harmonic sums over the same r²SCAN+rVV10 modes of our DFT code, at constant volume.", "known_error": "They weren't checked against measurements. They leave out anharmonicity, expansion, the glass transition and the configurational entropy.", "heat_capacity_j_per_g_k": {"100 K": 0.183, "150 K": 0.215, "200 K": 0.233, "250 K": 0.244, "300 K": 0.251, "400 K": 0.259, "500 K": 0.263, "600 K": 0.265}, "vibrational_entropy_at_300_k_j_per_k_and_mole_of_atoms": 42.0, "zero_point_energy_mev_per_atom": 29.8}, "vibrations": {"method": "Our sums over the same harmonic r²SCAN+rVV10 modes and Allen–Feldman diffusivities of our DFT code, with the cells pooled. A participation ratio is 1 where all atoms share a mode's energy equally.", "known_error": "They weren't checked against measurements. In four cells of various glasses, VASP's wavenumbers agreed within about 5 cm⁻¹ (root mean square). So small a cell describes the lowest band poorly, and overstates a localised mode's participation ratio.", "columns": ["per cent of the modes", "their mean diffusivity in mm²/s", "per cent of the conductivity at 300 K", "their mean participation ratio at Γ", "per cent of the infrared intensity at Γ, by the Born charges of cells 1, 2, 4 and 6"], "by_wavenumber_per_cm": {"0 to 50": [19.9, 0.263, 55.2, 0.37, 1.7], "50 to 100": [27.4, 0.114, 32.8, 0.35, 4.7], "100 to 150": [14.0, 0.039, 5.6, 0.2, 4.6], "150 to 200": [13.4, 0.012, 1.6, 0.09, 3.5], "200 to 250": [2.4, 0.003, 0.1, 0.05, 0.4], "250 to 300": [0.6, 0.002, 0.0, 0.04, 2.1], "300 to 350": [5.6, 0.013, 0.6, 0.05, 22.6], "350 to 400": [8.4, 0.047, 3.2, 0.09, 43.2], "400 to 450": [5.7, 0.019, 0.8, 0.07, 12.5], "450 to 500": [2.5, 0.008, 0.2, 0.05, 4.5], "500 to 550": [0.2, 0.0, 0.0, 0.03, 0.1]}}, "dielectric_response": {"method": "Perturbation theory in r²SCAN+rVV10 by our DFT code, on one shifted k-point, with the ions' part from the harmonic modes at Γ. One soft mode can dominate that part in a cell, so these are medians over cells 1, 2, 4 and 6.", "known_error": "These weren't checked against measurements, and defect levels in a quenched cell's gap can inflate them. In 99 chalcogenide cells the electronic constant was a median 6% above that of a method in VASP, and the static one 9%. In cells 1, 4 and 6, the program warned that the k-points may be too few for this response.", "electronic_dielectric_constant": 8.56, "static_dielectric_constant": 13.0, "mean_born_charges_e": {"Se": -1.41, "Si": 2.26, "Te": -0.29}}, "run_times": ["r²SCAN+rVV10 relaxation, perturbation theory with a field and Allen–Feldman sums in our DFT code, 4 runs (100 atoms): 978 to 2,672 s each on 16 vCPUs (AMD EPYC).", "r²SCAN+rVV10 relaxation, perturbation theory and Allen–Feldman sums in our DFT code, 2 runs (100 atoms): 960 to 981 s each on 16 vCPUs (AMD EPYC)."]}